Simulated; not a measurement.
{"title": "Nb dissolved in HfC", "series": ["Guests in HfC, between the sites", "Guests in HfC, on the Hf site", "Nb in conducting carbides, between the sites", "Nb in conducting carbides, on a metal's site"], "method": "Plane-wave PAW DFT in our DFT code, in a neutral periodic cell of the ideal crystal, of fixed size, at 0 K, with no zero-point energy or spin–orbit coupling. The learned potential PET-OMat-S 1.0 proposed starting structures, and gives none of the values. r²SCAN relaxed them with quicker settings: a 2×2×2 k-mesh, a smearing of 0.2 eV, coarser grids, larger cores for a host's late metals, and plane waves that fade out around 390 eV. r²SCAN's energies are single points at those structures, on a 5×5×5 mesh (interpolated from a coarser one) with that cutoff at 390 eV and a search for lower electronic and magnetic states, and are extrapolated from a smearing of 0.1 eV to none. PBEsol, RPBE and optB86b-vdW gave single points on the coarse mesh, with spin only where r²SCAN has moments and with those structures stretched to each one's own lattice, and take r²SCAN's correction for the mesh.", "definitions": "A solution energy is that of putting one guest atom in the crystal, and is positive where that costs energy. The guest comes from body-centred cubic Nb. A removed host atom goes to a reservoir at either of two limits. Each is where the host meets that pure element (hexagonal close-packed Hf; diamond) or, if that comes first, where the other element's vacancies cost nothing. Each method has its own limits, which are named as in r²SCAN. These are outer bounds, which ignore antisites, the host's other compounds and any that the guest would form. A relaxation volume is by how much the defect would swell a free crystal, from the cell's pressure. The strain energy is roughly what that swelling would take off the solution energy, and hasn't been taken off. A route's highest saddle includes the making of any vacancy, and so is its activation energy in equilibrium, along its easiest direction. Routes and sites that aren't listed aren't compared, and may be lower.", "known_errors": "These solution energies haven't been checked against measurements. Interstitials' barriers in compounds haven't been checked against measurements. In compounds, activation energies were on average 51% off the measured ones, and 9 of 10 were too high. That misses our mark for the values. In tests, a final mesh 1.6 times as dense moved 9 solution energies by 0.03 eV on average (0.9% of their size, and 0.06 eV at most). Cells of twice the size moved 15 solution energies by 0.05 eV on average (1.4% of their size, and 0.19 eV at most). VASP in our DFT code's place moved 9 solution energies by 0.01 eV on average (0.3% of their size, and 0.03 eV at most).", "doubts": ["Some of these results are doubtful; see the notes after them."], "host": {"name": "HfC", "structure": "rock salt", "space_group": "Fm-3m (225)", "r²SCAN lattice constants, Å": [4.641, 4.641, 4.641], "r²SCAN bulk modulus, GPa": 245, "supercell": "128 sites, at least 13.13 Å from their images", "formation energy, eV per atom": {"r²SCAN": -1.14, "PBEsol": -1.0, "RPBE": -0.97, "optB86b-vdW": -1.05}, "r²SCAN mean Bader charges, e": {"Hf": 2.07, "C": -2.07}, "r²SCAN chemical potentials, in eV from the pure elements'": {"Hf-rich (where C vacancies cost nothing)": {"Hf": -0.84, "C": -1.44}, "C-rich": {"Hf": -2.28, "C": 0.0}}}, "sites": {"on the Hf site": {"solution energy, eV": {"against pure Hf": {"r²SCAN": 0.63, "PBEsol": 0.53, "RPBE": 0.55, "optB86b-vdW": 0.59}, "Hf-rich (where C vacancies cost nothing)": {"r²SCAN": -0.21, "PBEsol": -0.26, "RPBE": -0.28, "optB86b-vdW": -0.09}, "C-rich": {"r²SCAN": -1.65, "PBEsol": -1.48, "RPBE": -1.4, "optB86b-vdW": -1.51}}, "agreement": "r²SCAN, PBEsol, RPBE and optB86b-vdW put its value against pure Hf from 0.53 to 0.63 eV, a spread of 16% of r²SCAN's value.", "in r²SCAN": {"guest's nearest atoms' distances, Å": {"C": [2.28, 2.28, 2.28, 2.29, 2.29, 2.29]}, "guest's Bader charge, e": 1.93, "guest's Bader volume, Å³": 11.3, "guest's moment, μB": 0.0, "relaxation volume, Å³": -3.0, "those distances in the perfect crystal, Å": {"C": [2.32, 2.32, 2.32, 2.32, 2.32, 2.32]}, "guest's distance from the site, Å": 0.0, "largest move of a host atom, Å": 0.04, "strain energy of the fixed cell, eV": 0.0, "atoms around the guest (x y z from it, Å)": "C -2.28 0.00 0.00; C 0.00 -2.28 0.00; C 0.00 0.00 2.28; C 0.00 0.00 -2.29; C 2.29 0.00 0.00; C 0.00 2.29 0.00; Hf -2.32 -2.32 0.00; Hf -2.32 0.00 2.32; Hf 0.00 -2.32 2.32; Hf 0.00 -2.32 -2.32; Hf -2.32 0.00 -2.32; Hf 2.32 -2.32 0.00; Hf 0.00 2.32 2.32; Hf -2.32 2.32 0.00; Hf 2.32 0.00 2.32; Hf 2.32 0.00 -2.32; Hf 0.00 2.32 -2.32; Hf 2.32 2.32 0.00"}}, "added, as an interstitial": {"solution energy, eV": {"r²SCAN": 9.65, "PBEsol": 9.96, "RPBE": 9.42, "optB86b-vdW": 9.82}, "agreement": "r²SCAN, PBEsol, RPBE and optB86b-vdW put it from 9.42 to 9.96 eV, a spread of 6% of r²SCAN's value.", "in r²SCAN": {"form": "The guest lies off the sites, 2.0 Å from the nearest.", "guest's nearest atoms' distances, Å": {"C": [2.02, 2.02, 2.02, 2.02], "Hf": [2.47, 2.47, 2.47, 2.47]}, "guest's Bader charge, e": 1.19, "guest's Bader volume, Å³": 10.5, "guest's moment, μB": 0.0, "relaxation volume, Å³": 28.3, "atoms around the guest (x y z from it, Å)": "C 1.17 -1.17 1.16; C -1.17 1.17 1.17; C 1.17 1.17 -1.17; C -1.17 -1.17 -1.17; Hf -1.43 1.41 -1.43; Hf -1.43 -1.43 1.41; Hf 1.42 -1.43 -1.43; Hf 1.43 1.43 1.43", "strain energy of the fixed cell, eV": 0.38}}}, "compared": {"Hf-rich (where C vacancies cost nothing)": {"lowest of these sites": {"r²SCAN": "Hf site", "PBEsol": "Hf site", "RPBE": "Hf site", "optB86b-vdW": "Hf site"}, "each route's highest saddle over the guest on its lowest site, eV": {"as an interstitial": {"r²SCAN": 11.41, "PBEsol": 11.51, "RPBE": 11.03, "optB86b-vdW": 11.21}, "by Hf vacancies": {"r²SCAN": 14.25, "PBEsol": 14.24, "RPBE": 12.98, "optB86b-vdW": 14.28}}, "lowest of these routes": {"r²SCAN": "as an interstitial", "PBEsol": "as an interstitial", "RPBE": "as an interstitial", "optB86b-vdW": "as an interstitial"}}, "C-rich": {"lowest of these sites": {"r²SCAN": "Hf site", "PBEsol": "Hf site", "RPBE": "Hf site", "optB86b-vdW": "Hf site"}, "each route's highest saddle over the guest on its lowest site, eV": {"as an interstitial": {"r²SCAN": 12.85, "PBEsol": 12.73, "RPBE": 12.15, "optB86b-vdW": 12.63}, "by Hf vacancies": {"r²SCAN": 12.81, "PBEsol": 13.02, "RPBE": 11.86, "optB86b-vdW": 12.86}}, "lowest of these routes": {"r²SCAN": "by Hf vacancies", "PBEsol": "as an interstitial", "RPBE": "by Hf vacancies", "optB86b-vdW": "as an interstitial"}}}, "notes_on_the_results": {"doubts": ["The route by Hf vacancies has doubts, which its own record lists."]}, "run_times": ["r²SCAN relaxation of the perfect supercell, in our DFT code (128 atoms): 133 s on 16 vCPUs (AMD EPYC).", "r²SCAN single points at the full cutoff, on the fine mesh with a search for lower electronic states, and on the coarse mesh, in our DFT code (128 atoms): 695 s on 32 vCPUs (AMD EPYC).", "single points in PBEsol, RPBE, optB86b-vdW, in our DFT code (128 atoms): 339 s on 8 vCPUs (AMD EPYC).", "relaxations of a reference crystal or molecule in each functional, in our DFT code, 8 runs (1 to 8 atoms): 4 to 20 s each on 8 vCPUs (AMD EPYC).", "a search for single sites' forms with the learned potential PET-OMat-S 1.0, which only proposes structures (128 atoms): 62 s on 4 vCPUs (AMD EPYC).", "r²SCAN relaxations of one site, in our DFT code (128 atoms): 733 s on 8 vCPUs (AMD EPYC 9755).", "r²SCAN single points at the full cutoff, on the fine mesh with a search for lower electronic states, and on the coarse mesh, in our DFT code, 5 runs (128 to 129 atoms): 36 to 48 s each on one H100.", "single points in PBEsol, RPBE, optB86b-vdW, in our DFT code, 2 runs (128 to 129 atoms): 18 to 32 s each on one H100.", "a search for forms and paths with the learned potential PET-OMat-S 1.0, which only proposes structures (129 atoms): 632 s on 8 vCPUs (Intel Xeon).", "a stretch of the search for the lowest path, which is many r²SCAN relaxations and elastic bands, in our DFT code (129 atoms): 281 s on one H100."]}